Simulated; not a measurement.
{"formula": "Ba5AuP", "space_group": "P2_1/m", "property": "plasma frequency and Fermi velocity", "method": {"name": "r²SCAN+rVV10", "program": "The DFT code and BoltzTraP2 26.3.1", "known_error": "In our tests on 28 metals, its plasma frequencies missed the measured ones by 13% in the median and were mostly too high, most of all in the magnets Fe and FeSn, at 1.7 and 2.6 times the measured."}, "notes": ["BoltzTraP2 interpolated the bands from 1672 irreducible k-points. The sums over the Fermi surface are at 300 K, without spin–orbit coupling. The plasma frequency is Drude's, unscreened. All electrons are taken to have one mean free path λ, which isn't calculated. Correlations that make electrons heavier are left out.", "These are the figures of the magnetic order that is given, and can change much with that order.", "The remaining notes are on the crystal's structure and ground state.", "r²SCAN+rVV10 can give a metal moments that are too large, or that the real one lacks, and can choose the wrong order."], "structure": {"cell": {"a": 8.385, "b": 4.458, "c": 18.32, "beta": 89.16}, "sites": [["Ba", "2e", 0.0398, 0.25, 0.2107], ["Ba", "2e", 0.1236, 0.25, 0.5887], ["Ba", "2e", 0.4074, 0.25, 0.8039], ["Ba", "2e", 0.6053, 0.25, 0.6002], ["Ba", "2e", 0.7822, 0.25, 0.9987], ["Au", "2e", 0.6621, 0.25, 0.3258], ["P", "2e", 0.0901, 0.25, 0.8946]], "relaxed_in": "r²SCAN+rVV10", "starting_structure": "a calculated one from the Alexandria database"}, "values": {"plasma_frequency_eV": 0.8, "rms_fermi_velocity_1e5_m_per_s": 1.84, "resistivity_times_mean_free_path_1e-16_ohm_m2": 159, "lowest_plasma_frequency_eV": 0.65, "highest_plasma_frequency_eV": 0.93, "resistivity_times_mean_free_path_along_best_axis_1e-16_ohm_m2": 115, "resistivity_times_mean_free_path_along_worst_axis_1e-16_ohm_m2": 236, "spin_polarisation_of_current_percent": 93}, "ground_state": {"method": "r²SCAN+rVV10", "program": "dft", "energy_above_hull_meV_per_atom": 34, "magnetic_order": "ferrimagnetic"}, "notes_on_the_results": {"notes": ["The plasma frequency is 0.93 eV normal to the bc plane, 0.80 along b and 0.65 along c, with a root mean square of 0.80.", "The resistivity times λ is 115 × 10⁻¹⁶ Ω m² along a, 168 along b and 236 along c, with a harmonic mean of 159.", "The mean plasma frequency is 0.15 eV for the spin of the positive moments and 0.79 eV for the spin of the negative moments, which add in squares. In these sums the two spins have 0.03 and 0.32 states per eV and atom, with root-mean-square velocities of 1.12 and 1.90 × 10⁵ m/s. With one relaxation time, the current's spin polarisation is 93%, in favour of the spin of the negative moments."]}, "run_times": {"this_property": ["r²SCAN+rVV10 single point with band energies, 11 runs (14 atoms, 140 k-points, spin-polarised): from 67 s (bands at 39 k-points) to 2.6 min (bands at 616 k-points) on 16 vCPUs (AMD EPYC), summing to 22 min.", "BoltzTraP2, band interpolation and Boltzmann transport, 5 runs (14 atoms, 18 bands): from 2 s (39 irreducible k-points) to 14 s (1,672 irreducible k-points) on 4 vCPUs (Intel Xeon), summing to 25 s.", "Together these used 5.8 vCPU-hours."]}}